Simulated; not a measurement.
{"formula": "Cr2AlC", "space_group": "P6_3/mmc", "property": "shifts of the vibrations at Γ with pressure", "method": {"name": "harmonic modes at Γ, from force constants by displacements in r²SCAN, in cells with 2% less and more volume, with the shape and atoms relaxed, in the same magnetic order", "program": "The DFT code, with our own scripts for the modes and their slopes", "known_error": "In our only test on a metal, Sb, the slope was nearly twice the measured one, while in 14 insulators without moments, half of 62 measured slopes, all under 10 cm⁻¹ per GPa, were met within 0.4."}, "notes": ["A Grüneisen parameter is −d ln ν/d ln V, and a slope is that times the frequency over the bulk modulus, both at zero pressure and 0 K.", "In our tests, two codes' Grüneisen parameters differed by up to 0.15 for lines above 170 cm⁻¹, and mostly by up to 0.4 for those from 90 to 150, and none under 90 was compared. For a line near 90 cm⁻¹ that pressure softens fast, they were −5.9 and −4.4.", "The magnetic order lowers the symmetry, and so splits some lines. Their means are given.", "The k-points can move a metal's low modes far: in our tests a denser mesh raised one by half in one metal, and made a large imaginary one real in another.", "The remaining notes are on the crystal's structure and ground state.", "r²SCAN can give a metal moments that are too large, or that the real one lacks, and can choose the wrong order."], "caution": "Some of these results are doubtful; see the notes after them.", "values": {"highest_mode_slope_cm-1_per_GPa": 3.8, "highest_mode_gruneisen_parameter": 0.94, "least_gruneisen_parameter_of_modes_from_50_cm-1": 0.94, "modes": [{"frequency_cm-1": 157, "symmetry": "E2g", "allowed_in": "Raman", "gruneisen_parameter": 1.4, "slope_cm-1_per_GPa": 1.3, "kinetic_energy_and_motion": "Al 88%"}, {"frequency_cm-1": 191, "symmetry": "E1u", "allowed_in": "infrared", "gruneisen_parameter": 1.55, "slope_cm-1_per_GPa": 1.8, "kinetic_energy_and_motion": "Al 81%, Cr 17%"}, {"frequency_cm-1": 246, "symmetry": "E1g", "allowed_in": "Raman", "gruneisen_parameter": 1.12, "slope_cm-1_per_GPa": 1.7, "kinetic_energy_and_motion": "Cr 100%"}, {"frequency_cm-1": 249, "symmetry": "E2g", "allowed_in": "Raman", "gruneisen_parameter": 1.23, "slope_cm-1_per_GPa": 1.9, "kinetic_energy_and_motion": "Cr 88%"}, {"frequency_cm-1": 330, "symmetry": "A2u", "allowed_in": "infrared", "gruneisen_parameter": 2.29, "slope_cm-1_per_GPa": 4.6, "kinetic_energy_and_motion": "Al 81%"}, {"frequency_cm-1": 342, "symmetry": "A1g", "allowed_in": "Raman", "gruneisen_parameter": 1.11, "slope_cm-1_per_GPa": 2.3, "kinetic_energy_and_motion": "Cr 100%"}, {"frequency_cm-1": 575, "symmetry": "A2u", "allowed_in": "infrared", "gruneisen_parameter": 1.65, "slope_cm-1_per_GPa": 5.8, "kinetic_energy_and_motion": "C 87%; stretches Cr–C"}, {"frequency_cm-1": 579, "symmetry": "B2u", "allowed_in": "neither Raman nor infrared", "gruneisen_parameter": 1.64, "slope_cm-1_per_GPa": 5.8, "kinetic_energy_and_motion": "C 89%; stretches Cr–C"}, {"frequency_cm-1": 651, "symmetry": "E2u", "allowed_in": "neither Raman nor infrared", "gruneisen_parameter": 0.96, "slope_cm-1_per_GPa": 3.8, "kinetic_energy_and_motion": "C 90%; stretches Cr–C"}, {"frequency_cm-1": 652, "symmetry": "E1u", "allowed_in": "infrared", "gruneisen_parameter": 0.94, "slope_cm-1_per_GPa": 3.8, "kinetic_energy_and_motion": "C 90%; stretches Cr–C"}], "other_modes_as_cm-1_and_gruneisen_parameter": [[99, 1.5], [173, 1.85], [233, 1.33], [391, 1.56]], "bulk_modulus_GPa": 164, "percent_change_of_axes_for_1_percent_of_volume": {"a": 0.3, "c": 0.31}}, "measured": ["Measured: bulk modulus 138 GPa (sound velocities).", "Measured: bulk modulus 138 GPa (polycrystal, ultrasonic speeds of sound).", "Measured: bulk modulus 165 GPa (powder, synchrotron X-ray diffraction in diamond-anvil cell)."], "structure": {"cell": {"a": 2.852, "c": 12.795}, "sites": [["Cr", "4f", "1/3", "2/3", 0.5857], ["Al", "2c", "1/3", "2/3", 0.25], ["C", "2a", 0, 0, 0]], "relaxed_in": "r²SCAN", "starting_structure": "a calculated one from the Materials Project"}, "ground_state": {"method": "r²SCAN", "program": "dft", "energy_above_hull_meV_per_atom": 0, "magnetic_order": "antiferromagnetic"}, "notes_on_the_results": {"notes": ["If it's really a metal, free electrons largely hide the infrared lines.", "A separate calculation of its harmonic spectrum, by frozen waves, found no imaginary mode at its own wavevectors.", "The remaining notes are on the crystal's structure and ground state.", "In its magnetic order, a distortion strains the crystal by up to 0.2% and shifts atoms by up to 0.04 Å, which is averaged out in the structure that is given."]}, "run_times": {"this_property": ["r²SCAN relaxation in a fixed cell, 6 runs (16 atoms, 504 k-points, spin-polarised): from 32 s (1 step) to 1.9 min (3 steps) on 16 vCPUs, summing to 7.2 min.", "r²SCAN finite-difference Γ-point phonons with their ground state, 3 runs (16 atoms, 504 k-points, spin-polarised): 13 to 20 min each on 16 vCPUs (AMD EPYC), summing to 46 min.", "Together these used 14 vCPU-hours."]}}